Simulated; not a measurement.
{"formula": "ScNi4Ge2", "space_group": "P4_2/mnm", "property": "relaxed structure and formation energy", "method": {"name": "r²SCAN", "program": "dft", "known_error": "On alloys and other crystals with few anions or none in our tests, it missed measured formation enthalpies by 0.05 eV per atom and volumes by 1.5% on average. Its competing phases and elements may have used any of our builds. Put on one zero, their energies agreed within 0.13 meV per atom in nine of ten, but about one magnetic run in fifty ended in another state."}, "notes": ["A learned potential took the relaxation's first steps, and DFT finished it. No distortion of lower symmetry was looked for, except any that an order of spins or orbitals brings, so the crystal may be unstable against one.", "The hull is built from a list of measured and predicted phases of these elements, in the same method. Most of those were relaxed by a learned potential and then loosely by DFT, which in a few left the potential's cell as it was.", "In our tests the cohesive energies of 22 transition metals missed by 0.4 eV per atom on average, and a compound carries its elements' errors in proportion.", "The states at the Fermi level are averaged over about 0.1 eV.", "The formation energy is relative to hcp Sc (ferromagnetic in r²SCAN, unlike the real metal; the moments lower that metal by about 40 meV per Sc atom), ferromagnetic fcc Ni and diamond Ge.", "Our list of phases has no other structure of this formula, so none was compared."], "structure": {"cell": {"a": 7.046, "c": 3.72}, "sites": [["Sc", "2a", 0, 0, 0], ["Ni", "8i", 0.1547, 0.5886, 0], ["Ge", "4f", 0.2817, 0.2817, 0]], "relaxed_in": "r²SCAN", "before_relaxation": {"source": "a calculated one, made by putting other elements into a structure from the Materials Project or the Crystallography Open Database and relaxing it with the learned potential PET-OMat", "space_group": "P4_2/mnm", "cell": {"a": 7.07, "c": 3.783}, "sites": [["Sc", "2a", 0, 0, 0], ["Ni", "8i", 0.1532, 0.5911, 0], ["Ge", "4f", 0.2826, 0.2826, 0]]}}, "values": {"formation_energy_eV_per_atom": -0.49, "energy_above_hull_meV_per_atom": 24, "cohesive_energy_eV_per_atom": 4.83, "band_gap_eV": 0.0, "states_at_fermi_level_per_eV_per_atom": 0.89, "unenhanced_sommerfeld_coefficient_mJ_per_K2_per_mol_of_atoms": 2.1, "density_g_per_cm3": 7.64, "volume_Å3_per_atom": 13.19, "magnetic_order": "none", "dimensions_of_bonding": 3, "is_polar": false, "nearest_neighbours_Å": {"Ni–Ge": 2.34, "Sc–Ge": 2.81}, "neighbours": {"Sc": "6 Ge (2 at 2.81 and 4 at 2.86 Å) and 12 Ni (4 at 3.10 and 8 at 3.13 Å)", "Ni": "3 Ge (1 at 2.34 and 2 at 2.35 Å), 6 Ni (1 at 2.51, 1 at 2.56 and 4 at 2.57 Å) and 3 Sc (1 at 3.10 and 2 at 3.13 Å)", "Ge": "6 Ni (2 at 2.34 and 4 at 2.35 Å) and 3 Sc (1 at 2.81 and 2 at 2.86 Å)"}, "shortest_distances_of_other_pairs_Å": {"Sc–Sc": 3.72, "Ge–Ge": 3.72}, "lowest_mixture_of_other_formulas": [{"formula": "Sc6Ni18Ge11", "space_group": "Immm", "share_of_atoms": 0.583, "formation_energy_eV_per_atom": -0.58, "structure_is_from": "the Materials Project"}, {"formula": "Ni3Ge", "space_group": "Pm-3m", "share_of_atoms": 0.209, "formation_energy_eV_per_atom": -0.244, "structure_is_from": "the Materials Project"}, {"formula": "Sc6Ni16Ge7", "space_group": "Fm-3m", "share_of_atoms": 0.207, "formation_energy_eV_per_atom": -0.6, "structure_is_from": "the Materials Project"}], "energy_above_that_mixture_meV_per_atom": 24}, "notes_on_the_results": {"notes": ["The relaxed crystal is itself among the listed phases, one from Alexandria.", "No lower state came from starting with parallel or opposed spins. The first, coarse run had moments, which died in the relaxation."]}, "run_times": {"relaxation_and_ground_state": ["The learned potential PET-OMat, first guess at the structure, which DFT may not use (14 atoms): 12 s on 4 vCPUs (Intel Xeon).", "r²SCAN single point, 19 runs: from 12 s (14 atoms, 180 k-points, light settings) to 95 s (28 atoms, 96 k-points, spin-polarised, light settings) on 4 vCPUs, summing to 12 min.", "r²SCAN relaxation, 3 runs (14 atoms): from 25 s (450 k-points, 4 steps) to 64 s (192 k-points, spin-polarised, 5 steps) on 4 vCPUs, summing to 2.4 min.", "r²SCAN single point with band energies (14 atoms, 224 k-points, bands at 138 k-points): 45 s on 4 vCPUs (Intel Xeon 6975P-C).", "Together these used 62 vCPU-minutes."]}}